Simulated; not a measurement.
{"formula": "MgZrAl", "space_group": "P-62m", "property": "relaxed structure and formation energy", "method": {"name": "r²SCAN", "program": "dft", "known_error": "On alloys and other crystals with few anions or none in our tests, it missed measured formation enthalpies by 0.05 eV per atom and volumes by 1.5% on average. Its competing phases and elements may have used any of our builds. Put on one zero, their energies agreed within 0.13 meV per atom in nine of ten, but about one magnetic run in fifty ended in another state."}, "notes": ["A learned potential took the relaxation's first steps, and DFT finished it. No distortion of lower symmetry was looked for, except any that an order of spins or orbitals brings, so the crystal may be unstable against one.", "The hull is built from a list of measured and predicted phases of these elements, in the same method. Most of those were relaxed by a learned potential and then loosely by DFT, which in a few left the potential's cell as it was.", "In our tests the cohesive energies of 22 transition metals missed by 0.4 eV per atom on average, and a compound carries its elements' errors in proportion.", "The states at the Fermi level are averaged over about 0.1 eV.", "A label such as Al1 counts that element's sites, in the structure's order.", "The formation energy is relative to hcp Mg, ω-Zr (lower in r²SCAN than its usual form) and fcc Al.", "Our list of phases has no other structure of this formula, so none was compared."], "structure": {"cell": {"a": 7.896, "c": 3.313}, "sites": [["Mg", "3f", 0.286, 0, 0], ["Zr", "3g", 0.6196, 0, 0.5], ["Al", "1b", 0, 0, 0.5], ["Al", "2c", "1/3", "2/3", 0]], "relaxed_in": "r²SCAN", "before_relaxation": {"source": "a calculated one from the Alexandria database", "space_group": "P-62m", "cell": {"a": 7.901, "c": 3.336}, "sites": [["Mg", "3f", 0.2848, 0, 0], ["Zr", "3g", 0.6194, 0, 0.5], ["Al", "1b", 0, 0, 0.5], ["Al", "2c", "1/3", "2/3", 0]]}}, "values": {"formation_energy_eV_per_atom": -0.249, "energy_above_hull_meV_per_atom": 113, "cohesive_energy_eV_per_atom": 3.91, "band_gap_eV": 0.0, "states_at_fermi_level_per_eV_per_atom": 0.58, "unenhanced_sommerfeld_coefficient_mJ_per_K2_per_mol_of_atoms": 1.38, "density_g_per_cm3": 3.97, "volume_Å3_per_atom": 19.88, "magnetic_order": "none", "dimensions_of_bonding": 3, "is_polar": false, "nearest_neighbours_Å": {"Mg–Al": 2.8, "Zr–Al": 2.97}, "neighbours": {"Mg": "4 Al (2 at 2.80 and 2 at 2.84 Å), 6 Zr (2 at 3.11 and 4 at 3.18 Å) and 2 Mg at 3.31 Å [anticuboctahedron]", "Zr": "5 Al (4 at 2.97 and 1 at 3.00 Å), 6 Mg (2 at 3.11 and 4 at 3.18 Å) and 2 Zr at 3.31 Å", "Al1": "6 Mg at 2.80 Å, 3 Zr at 3.00 Å and 2 Al at 3.31 Å", "Al2": "3 Mg at 2.84 Å, 6 Zr at 2.97 Å and 2 Al at 3.31 Å"}, "lowest_mixture_of_other_formulas": [{"formula": "Zr6Al7", "space_group": "R-3m", "share_of_atoms": 0.433, "formation_energy_eV_per_atom": -0.558, "structure_is_by_analogy": true}, {"formula": "Mg", "share_of_atoms": 0.333}, {"formula": "Zr4Al3", "space_group": "P6/mmm", "share_of_atoms": 0.233, "formation_energy_eV_per_atom": -0.512, "structure_is_from": "the Materials Project"}], "energy_above_that_mixture_meV_per_atom": 113}, "notes_on_the_results": {"notes": ["No lower state came from starting with parallel or opposed spins."]}, "run_times": {"relaxation_and_ground_state": ["The learned potential PET-MAD, first guess at the structure, which DFT may not use (9 atoms): 11 s on 4 vCPUs (Intel Xeon).", "r²SCAN single point, 10 runs (9 atoms): from 7 s (300 k-points, light settings) to 22 s (275 k-points, spin-polarised, light settings) on 4 vCPUs, summing to 2.0 min.", "r²SCAN single point, 4 runs (18 atoms, spin-polarised, light settings): from 6 s (150 k-points) to 17 s (198 k-points) on 16 vCPUs, summing to 52 s.", "r²SCAN relaxation (9 atoms, 275 k-points, 5 steps): 16 s on 4 vCPUs (AMD EPYC).", "r²SCAN relaxation (9 atoms, 735 k-points, 4 steps): 9 s on 16 vCPUs (AMD EPYC).", "r²SCAN single point with band energies (9 atoms, 300 k-points, bands at 144 k-points): 8 s on 16 vCPUs (Intel Xeon).", "Together these used 28 vCPU-minutes."]}}